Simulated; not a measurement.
{"film": "amorphous SiOₓ with x = 1.5", "guest": "Co", "charge": "+1", "method": "Plane-wave PAW DFT in our DFT code, at Γ, in fixed periodic cells with one added atom of the guest. Many starts were proposed by a learned potential, and r²SCAN found every structure here, with a cutoff of 330 eV, coarse grids and a held total spin. Energies are single points at those structures, with a free spin and the program's search for lower electronic states, in r²SCAN, r²SCAN+rVV10 and PBEsol at 570 eV, and in HSE06 and DD-PBE0 at 510 eV. (The cutoffs are smooth, and the program's warnings quote their upper ends, 10% higher.) Another method may prefer another site, spin or path than r²SCAN's. DD-PBE0 is PBE0 with 1/ε∞ of exact exchange, here 0.39. A full shell with a wide gap was tested for a magnetic state only in r²SCAN. There is no spin–orbit coupling, and no thermal or zero-point term. A cell's highest filled and lowest empty Kohn–Sham levels are given where they lie at the guest, shifted for its images, which can put them outside the gap.", "cells": "The film is modelled by 5 periodic cells, with no surface, which were chosen from 12 for a low energy and a wide gap. Each was built from chosen groups, with no dangling bond, by Wooten, Winer and Weaire's bond switching on our own rough springs, at a chosen 2.2 g/cm³, so its chemistry is assumed, and a deposited film has more defects. The learned potential PET-MAD-S 1.6 then relaxed each, with or without a brief anneal, and kept whichever of 60 or more local disturbances lowered it, and r²SCAN+rVV10 relaxed it to zero stress. This record uses 2 of them.", "check_against_measurements": "This film and charge haven't been checked. In the method's main check, which it missed, singly charged ions' barriers in SiO₂ and As₂Se₃ were about a quarter too low. Six looser comparisons were from 56% too low to 31% too high, and four disputed or doubtful measurements were missed by factors of 2 to 9.", "known_errors": "Cells' barriers scatter by a median 21% of their mean. A missed chain leaves a barrier too high, and a missed site too low. Searched twice as hard from another seed, 11 barriers under 2.8 eV moved by a mean of 7% (37% at worst). Higher ones are usually too high: 11 moved by a mean of 12% (39% at worst), mostly downwards. The RPA, at r²SCAN's structures, differed from 113 full shells' barriers by a mean of 4%, and VASP's r²SCAN from 14 barriers by 1%. In cells four times as large, 9 barriers at charge +1 moved by a mean of 1.4%, and 3 other saddles weren't found again. Real films have rarer and deeper traps, and other defects, than a few small cells do.", "film_alone": {"atoms_in_a_cell": {"Si": 44, "O": 66}, "density_g_per_cm3": 2.22, "r²SCAN_permittivity_at_Γ_as_a_median_of_three_cells": {"static": 4.45, "optical": 2.58}, "gap_at_Γ_eV": {"r²SCAN": 3.25, "r²SCAN+rVV10": 3.2, "PBEsol": 2.83, "HSE06": 4.02, "DD-PBE0": 5.84}}, "definitions": "A cell's barrier is the highest top on the lowest chain of hops found that takes the guest from its lowest site to a site at least 10 Å away, and counts from the lowest site. The search, in r²SCAN, pulled the guest from the low sites in many directions, ran elastic bands between some of them, converged the saddles that mattered, and relaxed to both sides of each. The other methods were run only at the first site and r²SCAN's one or two highest tops, so they can miss their own highest. It's that atom's own barrier, with no field and no other defect. The charge is the whole cell's, and the barrier has no correction for its images. The film's strain energy is that of its atoms as they stand, with the guest taken away, over the untouched film. Its lasting change compares the last site with the first, each emptied and relaxed. Two of the film's atoms count as bonded up to 0.33 Å over their covalent radii's sum, unless both are Si, Ge, B or P and they share two or more N, O or C neighbours. A bond is listed as broken or made only if their distance also changes by over 0.5 Å, and a metal's contacts with metals, Si or Ge aren't listed.", "this_charge's_mean_energy_over_the_stablest_at_mid-gap_eV": {"r²SCAN": 0.55, "HSE06": 0.32}, "mean_barrier_eV": {"PBEsol": 1.81, "HSE06": 1.58, "DD-PBE0": 1.37}, "methods_spread_percent_of_r²SCAN's": 25, "methods_agree_on_the_cells'_order": true, "rates": {"about": "log₁₀ of the rate a second of such a move, from each method's mean barrier, with an assumed prefactor of 10¹³ a second, no field, and the film and the charge unchanged. An error of 0.2 eV is 1.5 powers of ten at 400 °C.", "100 °C": {"r²SCAN": -10.6, "r²SCAN+rVV10": -10.6, "PBEsol": -11.4, "HSE06": -8.3, "DD-PBE0": -5.5, "r²SCAN's_slowest_and_fastest_cells": [-21.5, 0.3]}, "400 °C": {"r²SCAN": -0.1, "r²SCAN+rVV10": -0.1, "PBEsol": -0.6, "HSE06": 1.2, "DD-PBE0": 2.7, "r²SCAN's_slowest_and_fastest_cells": [-6.1, 5.9]}}, "by_cell": {"cell 1": {"search": "174 pulls and 13 bands met 68 sites and 15 converged saddles, in 5,801 force calls, of which the last 3,868 gained little or nothing.", "barrier_eV": {"r²SCAN": 0.94, "r²SCAN+rVV10": 0.95, "PBEsol": 1.02, "HSE06": 0.98, "DD-PBE0": 0.95}, "r²SCAN": {"lowest_site": {"film's_bonds_changed": "none", "cell's_moment_μB": 2.0, "guest's_Hirshfeld_moment_μB": 1.92, "highest_filled_level": {"over_the_film's_valence_edge_eV": -0.51, "share_on_the_guest": 0.91}, "lowest_empty_level": {"over_the_film's_valence_edge_eV": 2.17, "share_on_the_guest": 0.76}, "film's_strain_energy_eV": 1.07, "atoms_within_3.6_Å_of_the_guest_xyz": "O -0.99 -1.83 0.35; O -1.09 1.99 0.07; O 1.07 0.04 2.02; Si -1.33 -1.42 -1.23; Si 0.17 0.32 -2.33; O 2.40 -1.67 0.60; O -0.15 1.91 -2.39; O 1.73 -0.03 -2.67; Si -1.22 2.69 -1.45; Si 2.38 -0.98 2.07; O -0.55 2.01 2.62; O -2.90 -0.97 -1.36; Si -0.88 2.99 1.39; Si 0.57 1.05 3.26; Si -0.96 -3.20 1.27"}, "highest_top": {"distance_from_the_lowest_site_Å": 5.1, "film's_bonds_changed_since_then": "none", "neighbours_Å": "O 1.92, O 2.03, Si 2.20, Si 2.27, O 2.29", "cell's_moment_μB": 2.0, "guest's_Hirshfeld_moment_μB": 1.76, "highest_filled_level": {"over_the_film's_valence_edge_eV": -0.31, "share_on_the_guest": 0.78}, "lowest_empty_level": {"over_the_film's_valence_edge_eV": 1.98, "share_on_the_guest": 0.5}, "film's_strain_energy_eV": 0.89}, "hops": [{"top_eV": 0.68, "top_is": "the highest point of a pull or a band, as no saddle converged", "neighbours_at_the_top_Å": "O 1.96, O 1.97, Si 2.68", "next_site_eV": 0.58, "neighbours_there_Å": "O 1.91, O 1.95, O 2.30", "guest_moves_Å": 2.5, "film's_largest_move_Å": 0.4}, {"top_eV": 0.69, "top_is": "the highest point of a pull or a band, as no saddle converged", "neighbours_at_the_top_Å": "O 1.89, O 1.97, O 2.30", "next_site_eV": 0.28, "neighbours_there_Å": "O 2.17, Si 2.21, O 2.29, O 2.31, Si 2.31, Si 2.41, Si 2.64", "guest_moves_Å": 1.4, "film's_largest_move_Å": 0.1}, {"top_eV": 0.94, "neighbours_at_the_top_Å": "O 1.92, O 2.03, Si 2.20, Si 2.27, O 2.29", "next_site_eV": 0.49, "neighbours_there_Å": "O 2.01, O 2.03, O 2.05, O 2.42", "guest_moves_Å": 2.8, "film's_largest_move_Å": 0.1, "lesser_sites_passed": 2}, {"top_eV": 0.7, "neighbours_at_the_top_Å": "O 1.99, O 2.10, O 2.46", "next_site_eV": 0.35, "neighbours_there_Å": "O 2.15, O 2.15, O 2.23, O 2.32, Si 2.68", "guest_moves_Å": 2.4, "film's_largest_move_Å": 0.2, "lesser_sites_passed": 1}, {"top_eV": 0.89, "neighbours_at_the_top_Å": "O 2.02, O 2.17, O 2.23, Si 2.41", "next_site_eV": 0.41, "neighbours_there_Å": "O 2.02, O 2.09, O 2.15, O 2.23", "guest_moves_Å": 3.6, "film's_largest_move_Å": 0.3, "lesser_sites_passed": 1}, {"top_eV": 0.65, "neighbours_at_the_top_Å": "O 1.95, O 1.99", "next_site_eV": 0.57, "neighbours_there_Å": "O 1.98, O 2.04, O 2.36", "guest_moves_Å": 1.6, "film's_largest_move_Å": 0.1}], "film's_bonds_changed_at_the_end": "none", "lasting_change_in_the_film_eV": 0.0}}}, "doubts": ["Some of these results are doubtful; see the notes after them."], "notes_on_the_results": {"doubts": ["At the highest top in cell 2, the state in HSE06 and DD-PBE0 has a moment of about 2 μB, but the structure was found with 0."]}, "run_times": ["further relaxations at one charge, in r²SCAN at the searches' cutoff, in our DFT code, 2 runs (111 atoms): 3,474 to 4,079 s each on 16 vCPUs (Intel Xeon).", "a stretch of the search for hops, in r²SCAN at the searches' cutoff, in our DFT code, 4 runs (111 atoms): 422 to 2,075 s each on one H100.", "single points in r²SCAN, with the search for lower states, in our DFT code, 6 runs (110 to 111 atoms): 123 to 1,123 s each on 8 vCPUs (AMD EPYC, AMD EPYC 9755, Intel Xeon).", "single points in r²SCAN, then r²SCAN+rVV10, then PBEsol, with the search for lower states, in our DFT code, 6 runs (111 atoms): 308 to 934 s each on 8 vCPUs (AMD EPYC 9755, Intel Xeon).", "single points in HSE06, then DD-PBE0, with the search for lower states, in our DFT code, 6 runs (111 atoms): 41 to 65 s each on one H100.", "relaxations of the film with the guest taken out, in r²SCAN at the searches' cutoff, in our DFT code, 2 runs (110 atoms): 132 to 590 s each on 4 vCPUs (AMD EPYC 9755, Intel Xeon).", "searches for saddles and their ends with a learned potential, and not DFT, 2 runs (111 atoms): 351 to 406 s each on one shared H100.", "saddles from proposed paths, in r²SCAN at the searches' cutoff, in our DFT code (111 atoms): 323 s on one H100.", "bands that could complete a lower chain, in r²SCAN at the searches' cutoff, in our DFT code (111 atoms): 31 s on one H100."]}